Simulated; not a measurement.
{"material": "amorphous In₇₇Hf₂₃ oxide", "family": "amorphous oxide semiconductors", "design": {"base": "In", "second": "Hf", "second_percent": 23, "third": null, "third_percent": 0, "fourth": null, "fourth_percent": 0}, "nominal_atomic_percent": {"Hf": 8.8, "In": 29.45, "O": 61.76}, "method": "One cell of this glass, which learned potentials quenched from the melt and DFT then relaxed. One cell's values scatter about the glass's. Springs kept the hot anions from pairing. So fast a quench leaves more disorder than a real glass has, and the composition may really crystallise or unmix. VASP then calculated the cells in r²SCAN+rVV10 at one k-point, without spin. A cell counts as relaxed if no force is over 0.15 eV/Å. A learned potential proposes how the ions follow a strain or a field, and directions in which it slides are pinned. That can leave one cell's modulus a fifth too high. The moduli are Voigt's averages, an upper bound. Neighbours are counted within 1.32 times the cation's usual distance to its three nearest anions, and their means are over the cations. The mean bond length averages each kind of bond's median. The formation energy is from the elements' crystals and molecules, whose runs had their own cutoff and k-meshes, with no correction. The electrons' responses are plain r²SCAN's. ε∞ is from our DFT code, by perturbation theory on a 3×3×3 mesh, with the cells as VASP had relaxed them. The ions' part of κ is VASP's, with Born charges from a finite field at one k-point. The spectrum is VASP's, of independent electrons on a 3×3×3 mesh, with the empty bands raised by HSE06's shift. Tauc's line is fitted where α is 30,000 to 200,000 per cm, and no gap is given where it ends well below the cells' lowest transitions. The index is at 633 nm, from our DFT code's ε∞, with that spectrum's dispersion.", "check_against_measurements": {"summary": "Against measurements on dense films and bulk glasses of oxides and oxynitrides, this method's mean error, and its root-mean-square error in a change, were: density 1% low and 5% (45 cases); Young's modulus 18% low and 21% (29 cases); index 1% high and 3% (34 cases); dielectric constant κ 3% low and 37% (76 cases); Tauc gap 13% low and 23% (31 cases, and 1 with no value). Over amorphous materials of all sorts, they were 1% high and 2% for 50 bond lengths, and 1% high and 13% for 53 coordination numbers. No formation energy or thermal conductivity was compared. Those cases had ε∞ from VASP's finite field at one k-point, so the index and κ with our DFT code's ε∞ haven't been compared with measurements.", "properties": {"density": {"bar": "met", "least_change_taken_as_resolved": "12%"}, "Young's modulus": {"bar": "missed, with an error in a change of 21% (23% among films), against a bar of 11% and 64% for predicting no change", "least_change_taken_as_resolved": "26%"}, "refractive index": {"bar": "missed, with an error in a change of 4.1% among films, against a bar of 3.5% and 19% for predicting no change", "least_change_taken_as_resolved": "7%"}, "dielectric constant κ": {"bar": "missed, with an error in a change of 37% (45% among films), against a bar of 15% and 90% for predicting no change", "least_change_taken_as_resolved": "57%"}, "mean bond length": {"bar": "missed, with an error in a change of 2.7% among films, against a bar of 2% and 22% for predicting no change", "least_change_taken_as_resolved": "4%"}, "mean coordination number": {"bar": "missed, with an error in a change of 13% (15% among films), against a bar of 10% and 69% for predicting no change", "least_change_taken_as_resolved": "17%"}}}, "atoms_in_the_cell": {"Hf": 9, "In": 30, "O": 63}, "density_g_per_cm3": 7.491, "youngs_modulus_gpa": 122.595, "mean_coordination": 5.769, "mean_bond_length_angstrom": 2.146, "formation_energy_ev_per_atom": -2.284, "static_dielectric_constant": 16.678, "refractive_index": 2.149, "bulk_modulus_gpa": 128.173, "shear_modulus_gpa": 45.724, "electronic_dielectric_constant": 4.404, "hse06_gap_between_levels_at_gamma_ev": 2.65, "failures": [], "structure_from_the_learned_potential": {"cubic_cell_side_angstrom": 11.046, "positions_angstrom": {"Hf": [[10.21, 4.926, 9.412], [9.742, 2.575, 5.166], [10.211, 1.546, 9.87], [1.343, 4.723, 3.82], [10.084, 5.832, 6.165], [4.491, 3.468, 5.537], [7.927, 1.352, 2.103], [10.543, 9.553, 7.618], [1.718, 3.524, 7.404]], "In": [[9.998, 4.062, 1.831], [7.133, 0.317, 5.858], [5.051, 0.332, 0.56], [4.615, 4.528, 8.891], [7.339, 3.567, 10.838], [1.469, 0.692, 5.466], [2.577, 9.393, 2.31], [7.414, 6.466, 1.228], [7.458, 3.11, 7.516], [4.65, 3.542, 1.674], [4.71, 7.689, 10.8], [4.59, 8.605, 6.947], [0.447, 1.105, 2.294], [4.27, 6.497, 3.096], [7.53, 6.848, 9.102], [4.624, 1.039, 7.725], [3.891, 1.06, 3.431], [1.876, 5.278, 0.487], [2.355, 2.159, 10.639], [6.863, 5.681, 5.682], [10.284, 7.24, 2.799], [9.639, 10.14, 3.941], [7.214, 10.02, 9.457], [8.841, 9.56, 0.821], [1.45, 8.219, 5.147], [1.01, 8.201, 10.9], [1.859, 7.013, 8.113], [2.956, 10.004, 9.346], [7.745, 8.503, 6.355], [6.411, 9.413, 3.078]], "O": [[3.511, 10.384, 7.343], [5.696, 6.096, 9.864], [6.254, 2.033, 1.052], [9.113, 9.96, 5.952], [3.107, 4.865, 2.507], [3.071, 8.036, 3.708], [8.832, 2.715, 3.324], [9.0, 5.946, 8.029], [0.721, 3.11, 2.753], [2.572, 4.207, 5.39], [0.6, 1.197, 0.245], [5.212, 5.342, 4.528], [9.174, 3.135, 9.047], [8.453, 4.256, 6.025], [8.881, 5.725, 2.463], [3.807, 0.88, 9.772], [0.741, 6.355, 9.894], [3.515, 1.709, 1.39], [5.888, 1.964, 6.287], [7.494, 8.124, 10.818], [7.526, 0.233, 3.835], [1.044, 9.026, 8.956], [3.68, 2.893, 7.576], [0.082, 4.075, 0.01], [0.592, 5.724, 2.121], [6.317, 10.647, 7.712], [8.497, 5.404, 10.589], [10.312, 8.145, 0.835], [6.078, 9.321, 5.232], [0.451, 6.481, 4.607], [1.053, 2.545, 9.033], [4.562, 10.364, 2.479], [3.444, 3.994, 10.828], [5.238, 9.724, 10.317], [8.725, 0.078, 10.343], [8.454, 8.656, 2.865], [2.735, 5.148, 8.272], [2.241, 9.855, 0.354], [5.67, 7.586, 1.953], [8.517, 6.9, 5.297], [10.657, 0.899, 4.325], [3.64, 8.028, 8.973], [2.862, 7.195, 0.716], [8.609, 8.794, 8.333], [10.571, 0.269, 8.437], [0.852, 9.958, 6.163], [0.522, 2.339, 6.273], [10.66, 4.325, 4.849], [6.297, 7.311, 7.244], [4.995, 2.787, 3.657], [2.943, 7.506, 6.373], [3.384, 1.481, 5.387], [1.987, 0.126, 3.334], [5.728, 4.484, 6.96], [6.273, 4.725, 1.223], [9.631, 0.126, 2.002], [8.593, 1.649, 6.518], [8.962, 2.515, 0.669], [6.201, 3.048, 9.212], [0.171, 4.842, 7.591], [7.007, 10.583, 1.353], [0.322, 8.964, 3.421], [0.006, 7.549, 6.941]]}}, "structure_relaxed_by_dft": {"cubic_cell_side_angstrom": 11.033, "positions_angstrom": {"Hf": [[10.21, 4.918, 9.406], [9.737, 2.574, 5.151], [10.196, 1.544, 9.873], [1.35, 4.719, 3.818], [10.069, 5.832, 6.152], [4.49, 3.48, 5.522], [7.921, 1.334, 2.072], [10.512, 9.537, 7.609], [1.714, 3.526, 7.389]], "In": [[9.984, 4.046, 1.832], [7.12, 0.34, 5.835], [5.027, 0.323, 0.556], [4.611, 4.532, 8.885], [7.322, 3.576, 10.826], [1.48, 0.684, 5.481], [2.552, 9.376, 2.318], [7.418, 6.465, 1.231], [7.463, 3.12, 7.512], [4.648, 3.535, 1.678], [4.711, 7.689, 10.792], [4.58, 8.596, 6.931], [0.459, 1.098, 2.302], [4.267, 6.489, 3.074], [7.525, 6.847, 9.087], [4.608, 1.043, 7.703], [3.9, 1.044, 3.437], [1.88, 5.268, 0.488], [2.351, 2.16, 10.631], [6.859, 5.679, 5.68], [10.275, 7.228, 2.798], [9.643, 10.127, 3.937], [7.199, 10.021, 9.437], [8.827, 9.539, 0.819], [1.463, 8.212, 5.137], [1.017, 8.186, 10.893], [1.85, 7.003, 8.109], [2.935, 9.997, 9.323], [7.72, 8.51, 6.341], [6.394, 9.395, 3.068]], "O": [[3.489, 10.375, 7.315], [5.698, 6.092, 9.858], [6.241, 2.024, 1.038], [9.098, 9.961, 5.945], [3.103, 4.848, 2.518], [3.083, 8.028, 3.715], [8.831, 2.686, 3.304], [8.973, 5.911, 8.013], [0.73, 3.106, 2.757], [2.562, 4.206, 5.399], [0.602, 1.177, 0.25], [5.204, 5.341, 4.52], [9.171, 3.127, 9.031], [8.449, 4.248, 5.999], [8.875, 5.713, 2.469], [3.795, 0.882, 9.749], [0.722, 6.34, 9.898], [3.501, 1.703, 1.398], [5.885, 1.987, 6.284], [7.484, 8.115, 10.807], [7.499, 0.229, 3.813], [1.029, 9.012, 8.951], [3.676, 2.905, 7.573], [0.089, 4.041, 0.011], [0.6, 5.722, 2.117], [6.305, 10.64, 7.684], [8.505, 5.404, 10.577], [10.298, 8.124, 0.829], [6.047, 9.305, 5.219], [0.456, 6.477, 4.602], [1.052, 2.542, 9.018], [4.546, 10.336, 2.47], [3.455, 3.99, 10.827], [5.232, 9.716, 10.289], [8.697, 0.102, 10.346], [8.447, 8.632, 2.865], [2.719, 5.144, 8.292], [2.252, 9.839, 0.351], [5.669, 7.577, 1.94], [8.509, 6.908, 5.292], [10.652, 0.896, 4.324], [3.633, 8.02, 8.967], [2.872, 7.182, 0.736], [8.598, 8.793, 8.325], [10.565, 0.259, 8.444], [0.835, 9.936, 6.148], [0.519, 2.341, 6.255], [10.642, 4.33, 4.832], [6.287, 7.311, 7.245], [4.994, 2.784, 3.655], [2.94, 7.489, 6.373], [3.394, 1.498, 5.395], [1.997, 0.121, 3.355], [5.72, 4.495, 6.957], [6.272, 4.729, 1.243], [9.626, 0.113, 1.994], [8.585, 1.649, 6.504], [8.951, 2.512, 0.654], [6.195, 3.042, 9.199], [0.173, 4.849, 7.58], [6.991, 10.556, 1.343], [0.345, 8.956, 3.393], [11.027, 7.542, 6.936]]}}, "run_times": ["r²SCAN response to a field in our DFT code, 4 runs (102 atoms): 33 to 44 s each on one H100."]}